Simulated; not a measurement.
{"material": "amorphous Hf₆₂La₂₂Si₁₆ oxynitride with 19% N", "family": "amorphous high-κ oxides", "design": {"base": "Hf", "second": "La", "second_percent": 22, "third": "Si", "third_percent": 16, "fourth": null, "fourth_percent": 0, "nitrogen": 19}, "nominal_atomic_percent": {"Hf": 22.74, "La": 8.07, "N": 12.03, "O": 51.29, "Si": 5.87}, "method": "One cell of this glass, which learned potentials quenched from the melt and DFT then relaxed. One cell's values scatter about the glass's. Springs kept the hot anions from pairing. So fast a quench leaves more disorder than a real glass has, and the composition may really crystallise or unmix. VASP then calculated the cells in r²SCAN+rVV10 at one k-point, without spin. A cell counts as relaxed if no force is over 0.15 eV/Å. A learned potential proposes how the ions follow a strain or a field, and directions in which it slides are pinned. That can leave one cell's modulus a fifth too high. The moduli are Voigt's averages, an upper bound. Neighbours are counted within 1.32 times the cation's usual distance to its three nearest anions, and their means are over the cations. The mean bond length averages each kind of bond's median. The formation energy is from the elements' crystals and molecules, whose runs had their own cutoff and k-meshes, with no correction. The electrons' responses are plain r²SCAN's. The spectrum is of independent electrons on a finer mesh, with the empty bands raised by HSE06's shift. Tauc's line is fitted where α is 30,000 to 200,000 per cm, and no gap is given where it ends well below the cells' lowest transitions. The index is at 633 nm, from ε∞ in a finite field, with that spectrum's dispersion.", "check_against_measurements": {"summary": "Against measurements on dense films and bulk glasses of oxides and oxynitrides, this method's mean error, and its root-mean-square error in a change, were: density 1% low and 5% (45 cases); Young's modulus 18% low and 21% (29 cases); index 1% high and 3% (34 cases); dielectric constant κ 3% low and 37% (76 cases); Tauc gap 13% low and 23% (31 cases, and 1 with no value). Over amorphous materials of all sorts, they were 1% high and 2% for 50 bond lengths, and 1% high and 13% for 53 coordination numbers. No formation energy or thermal conductivity was compared.", "properties": {"density": {"bar": "met", "least_change_taken_as_resolved": "12%"}, "Young's modulus": {"bar": "missed, with an error in a change of 21% (23% among films), against a bar of 11% and 64% for predicting no change", "least_change_taken_as_resolved": "26%"}, "refractive index": {"bar": "missed, with an error in a change of 4.1% among films, against a bar of 3.5% and 19% for predicting no change", "least_change_taken_as_resolved": "7%"}, "dielectric constant κ": {"bar": "missed, with an error in a change of 37% (45% among films), against a bar of 15% and 90% for predicting no change", "least_change_taken_as_resolved": "57%"}, "Tauc gap": {"bar": "missed, with an error in a change of 23%, against a bar of 9% and 39% for predicting no change", "least_change_taken_as_resolved": "26%"}, "mean bond length": {"bar": "missed, with an error in a change of 2.7% among films, against a bar of 2% and 22% for predicting no change", "least_change_taken_as_resolved": "4%"}, "mean coordination number": {"bar": "missed, with an error in a change of 13% (15% among films), against a bar of 10% and 69% for predicting no change", "least_change_taken_as_resolved": "17%"}}}, "atoms_in_the_cell": {"Hf": 23, "La": 8, "N": 12, "O": 52, "Si": 6}, "density_g_per_cm3": 7.881, "youngs_modulus_gpa": 140.334, "mean_coordination": 5.892, "mean_bond_length_angstrom": 2.163, "formation_energy_ev_per_atom": -3.241, "static_dielectric_constant": 19.942, "refractive_index": 2.129, "tauc_gap_ev": 4.056, "bulk_modulus_gpa": 121.107, "shear_modulus_gpa": 53.691, "electronic_dielectric_constant": 4.364, "hse06_gap_between_levels_at_gamma_ev": 4.112, "failures": [], "structure_from_the_learned_potential": {"cubic_cell_side_angstrom": 11.051, "positions_angstrom": {"Hf": [[6.528, 4.591, 7.473], [2.461, 10.812, 8.386], [4.699, 9.761, 5.612], [7.146, 8.251, 7.23], [6.306, 3.559, 1.374], [1.412, 8.529, 3.846], [0.609, 5.341, 3.008], [3.264, 3.581, 2.001], [1.331, 5.612, 10.461], [1.228, 3.389, 5.644], [9.336, 3.922, 0.933], [3.932, 6.836, 1.641], [3.896, 0.765, 0.228], [6.555, 2.631, 4.304], [9.793, 10.775, 9.331], [10.064, 7.74, 9.328], [6.821, 9.286, 10.637], [8.308, 0.665, 1.116], [3.691, 3.335, 8.118], [1.516, 8.942, 10.856], [10.073, 4.689, 8.27], [9.628, 2.413, 3.66], [9.577, 2.031, 6.746]], "La": [[6.275, 0.59, 8.292], [4.105, 7.208, 8.729], [8.351, 10.282, 4.619], [0.75, 0.457, 1.846], [4.01, 6.182, 5.127], [0.988, 2.253, 10.061], [8.736, 6.182, 4.727], [9.69, 8.023, 1.7]], "N": [[10.809, 9.769, 5.006], [0.621, 6.364, 8.568], [1.586, 10.553, 6.546], [10.962, 7.12, 3.696], [2.136, 10.826, 10.799], [5.899, 9.614, 3.671], [0.106, 1.644, 5.162], [8.275, 1.847, 5.185], [0.14, 3.262, 7.463], [7.919, 3.479, 2.88], [10.559, 9.307, 10.562], [9.549, 0.56, 2.734]], "O": [[7.845, 11.007, 10.144], [3.26, 1.586, 9.171], [1.803, 4.888, 1.258], [3.268, 8.591, 4.77], [2.923, 2.755, 6.446], [2.199, 3.921, 3.723], [10.597, 9.123, 7.87], [5.641, 2.845, 8.193], [4.234, 10.717, 7.354], [0.028, 6.985, 0.003], [5.254, 6.941, 3.31], [2.536, 4.297, 9.479], [7.341, 6.272, 6.816], [7.729, 7.67, 3.043], [10.651, 4.239, 10.309], [2.532, 6.69, 3.086], [5.115, 7.924, 6.484], [2.331, 2.088, 1.128], [10.214, 5.945, 6.599], [2.408, 8.883, 8.931], [2.825, 7.148, 10.952], [8.43, 3.622, 7.64], [5.308, 10.734, 10.393], [6.621, 1.055, 2.442], [6.223, 4.14, 5.541], [4.184, 0.092, 2.089], [0.467, 0.588, 8.679], [9.913, 5.546, 1.891], [4.602, 5.083, 1.218], [7.484, 5.033, 0.494], [4.474, 5.172, 7.411], [6.214, 5.745, 9.364], [5.244, 0.837, 4.581], [5.841, 8.503, 9.003], [10.629, 4.236, 4.42], [10.731, 2.961, 1.929], [7.811, 2.545, 0.367], [4.787, 2.591, 0.501], [1.137, 7.848, 6.26], [5.479, 8.232, 1.234], [1.785, 10.862, 3.825], [7.795, 7.493, 11.031], [6.636, 10.093, 6.465], [8.329, 8.843, 8.855], [1.781, 5.42, 6.112], [8.804, 0.537, 7.701], [5.038, 3.355, 3.05], [8.813, 5.985, 9.374], [10.085, 1.033, 10.944], [8.464, 8.286, 5.737], [1.204, 8.994, 1.876], [7.776, 9.772, 1.345]], "Si": [[0.723, 6.395, 6.866], [0.839, 0.107, 5.118], [6.212, 8.202, 2.779], [7.467, 6.084, 10.317], [5.434, 0.106, 3.1], [0.409, 9.309, 6.529]]}}, "structure_relaxed_by_dft": {"cubic_cell_side_angstrom": 11.039, "positions_angstrom": {"Hf": [[6.54, 4.576, 7.472], [2.445, 10.804, 8.384], [4.678, 9.749, 5.605], [7.132, 8.234, 7.212], [6.293, 3.577, 1.374], [1.422, 8.51, 3.851], [0.62, 5.328, 3.005], [3.269, 3.569, 2.0], [1.336, 5.611, 10.453], [1.245, 3.384, 5.647], [9.324, 3.927, 0.948], [3.927, 6.831, 1.639], [3.886, 0.772, 0.213], [6.558, 2.63, 4.297], [9.779, 10.779, 9.332], [10.02, 7.735, 9.317], [6.815, 9.279, 10.619], [8.298, 0.671, 1.111], [3.694, 3.332, 8.119], [1.502, 8.918, 10.841], [10.062, 4.681, 8.254], [9.64, 2.415, 3.668], [9.584, 1.998, 6.757]], "La": [[6.271, 0.58, 8.27], [4.089, 7.187, 8.71], [8.321, 10.267, 4.593], [0.763, 0.442, 1.857], [4.028, 6.138, 5.126], [0.976, 2.265, 10.054], [8.73, 6.15, 4.704], [9.69, 8.019, 1.693]], "N": [[10.792, 9.766, 4.994], [0.61, 6.361, 8.563], [1.566, 10.541, 6.549], [10.949, 7.109, 3.706], [2.103, 10.822, 10.775], [5.876, 9.599, 3.658], [0.118, 1.65, 5.147], [8.274, 1.837, 5.187], [0.153, 3.253, 7.463], [7.925, 3.497, 2.884], [10.512, 9.301, 10.566], [9.543, 0.559, 2.733]], "O": [[7.827, 11.012, 10.135], [3.261, 1.583, 9.175], [1.821, 4.881, 1.257], [3.27, 8.548, 4.776], [2.94, 2.752, 6.439], [2.218, 3.924, 3.734], [10.575, 9.119, 7.876], [5.643, 2.829, 8.175], [4.208, 10.699, 7.344], [0.031, 6.99, 11.027], [5.251, 6.927, 3.294], [2.54, 4.307, 9.466], [7.351, 6.259, 6.825], [7.723, 7.668, 3.037], [10.637, 4.248, 10.295], [2.518, 6.679, 3.076], [5.114, 7.901, 6.466], [2.323, 2.084, 1.116], [10.204, 5.939, 6.589], [2.381, 8.868, 8.918], [2.822, 7.142, 10.943], [8.434, 3.594, 7.634], [5.292, 10.714, 10.375], [6.629, 1.056, 2.458], [6.245, 4.161, 5.529], [4.181, 0.106, 2.075], [0.442, 0.614, 8.635], [9.909, 5.562, 1.891], [4.601, 5.08, 1.224], [7.487, 5.041, 0.51], [4.479, 5.157, 7.406], [6.198, 5.72, 9.366], [5.227, 0.833, 4.582], [5.833, 8.475, 8.996], [10.625, 4.24, 4.426], [10.735, 2.984, 1.948], [7.796, 2.555, 0.373], [4.776, 2.593, 0.514], [1.126, 7.847, 6.253], [5.491, 8.215, 1.211], [1.803, 10.836, 3.829], [7.825, 7.493, 10.999], [6.608, 10.078, 6.45], [8.305, 8.847, 8.834], [1.797, 5.428, 6.106], [8.767, 0.512, 7.69], [5.042, 3.357, 3.054], [8.79, 5.96, 9.346], [10.067, 1.059, 10.933], [8.45, 8.278, 5.718], [1.187, 8.987, 1.874], [7.767, 9.767, 1.348]], "Si": [[0.724, 6.394, 6.862], [0.844, 0.107, 5.114], [6.205, 8.192, 2.763], [7.462, 6.075, 10.306], [5.424, 0.109, 3.097], [0.386, 9.302, 6.524]]}}, "run_times": ["melt and quench on the learned potential PET-MAD-S 1.6 (with VASP's single points, to correct its pressure), 6 runs (98 to 101 atoms): 7,176 to 8,867 s each on 4 vCPUs (AMD EPYC).", "r²SCAN+rVV10 relaxation in VASP, 6 runs (98 to 101 atoms): 547 to 1,857 s each on 16 vCPUs (AMD EPYC).", "r²SCAN response to a field in VASP, 4 runs (98 to 101 atoms): 2,549 to 3,734 s each on 16 vCPUs (AMD EPYC).", "r²SCAN+rVV10 force constants in VASP, 4 runs (98 to 101 atoms): 803 to 2,036 s each on 16 vCPUs (AMD EPYC).", "r²SCAN+rVV10 elastic constants in VASP, 6 runs (98 to 101 atoms): 1,294 to 6,812 s each on 16 vCPUs (AMD EPYC, Intel Xeon).", "HSE06 levels in VASP, 4 runs (98 to 101 atoms): 208 to 541 s each on 16 vCPUs (AMD EPYC, Intel Xeon).", "r²SCAN optical spectrum in VASP, 4 runs (98 to 101 atoms): 842 to 1,251 s each on 16 vCPUs (AMD EPYC)."]}